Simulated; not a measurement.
{"series": "Wurtzites, in a cell of 48 formula units, as a film at -1% strain", "what_changes": "the host", "about": "These values are gathered from the members' own records, and the series may have further members that aren't given here. A pair of members is compared in the methods that have both. The methods disagree on it if two put it in opposite orders, each by more than any stated margin, and it's otherwise too close to tell if one is within that margin. Signs are counted likewise. A percentage is null where the mean size is within the margin. Agreement between methods doesn't show that they're right.", "quantities": [{"quantity": "the wurtzite phase's gap, in eV", "methods_and_checks": ["DFT, from structures that the learned potential PET-MAD proposed. Each semilocal functional has its own relaxations, and any other method is a single point on those of r²SCAN+rVV10. A film is a bulk cell, strained from its own composition's stress-free wurtzite phase. The gap counts a defect's level. The nearest checks against measurements follow. The HSE06 gap, against AlScN, AlBN, AlYN and ZnMgO films: 12% off on 13 values (mark 10%); the changes are 39% off; 7 of 8 go the right way. This missed our marks."], "members": [{"member": "AlN", "r²SCAN+rVV10": 5.11, "r²SCAN": 5.12, "PBEsol": 4.32, "LDA": 4.63, "HSE06": 5.85, "G₀W₀@r²SCAN": 6.65}, {"member": "GaN", "r²SCAN+rVV10": 2.41, "r²SCAN": 2.41, "PBEsol": 1.93, "LDA": 2.16, "HSE06": 3.32, "G₀W₀@r²SCAN": 3.67}, {"member": "ZnO", "r²SCAN+rVV10": 1.2, "r²SCAN": 1.25, "PBEsol": 0.71, "LDA": 0.8, "HSE06": 2.56, "G₀W₀@r²SCAN": 3.09}], "agreement": {"margin": 0.03, "all methods": {"on_each_member's_sign": {"agree": 3, "disagree": 0}, "on_each_pair's_order": {"agree": 3, "disagree": 0}}, "r²SCAN against r²SCAN+rVV10": {"on_each_member's_sign": {"agree": 3, "disagree": 0}, "on_each_pair's_order": {"agree": 3, "disagree": 0}, "mean_difference": 0.02, "mean_absolute_difference_as_percent_of_the_mean_size": 0.7, "mean_absolute_difference_in_changes_between_members_as_percent_of_their_mean_size": 1.3}, "PBEsol against r²SCAN+rVV10": {"on_each_member's_sign": {"agree": 3, "disagree": 0}, "on_each_pair's_order": {"agree": 3, "disagree": 0}, "mean_difference": -0.587, "mean_absolute_difference_as_percent_of_the_mean_size": 20.2, "mean_absolute_difference_in_changes_between_members_as_percent_of_their_mean_size": 7.9}, "LDA against r²SCAN+rVV10": {"on_each_member's_sign": {"agree": 3, "disagree": 0}, "on_each_pair's_order": {"agree": 3, "disagree": 0}, "mean_difference": -0.377, "mean_absolute_difference_as_percent_of_the_mean_size": 13.0, "mean_absolute_difference_in_changes_between_members_as_percent_of_their_mean_size": 5.9}, "HSE06 against r²SCAN+rVV10": {"on_each_member's_sign": {"agree": 3, "disagree": 0}, "on_each_pair's_order": {"agree": 3, "disagree": 0}, "mean_difference": 1.0, "mean_absolute_difference_as_percent_of_the_mean_size": 34.5, "mean_absolute_difference_in_changes_between_members_as_percent_of_their_mean_size": 15.9}, "G₀W₀@r²SCAN against r²SCAN+rVV10": {"on_each_member's_sign": {"agree": 3, "disagree": 0}, "on_each_pair's_order": {"agree": 3, "disagree": 0}, "mean_difference": 1.56, "mean_absolute_difference_as_percent_of_the_mean_size": 53.8, "mean_absolute_difference_in_changes_between_members_as_percent_of_their_mean_size": 16.1}}}, {"quantity": "the barrier to uniform reversal by the layered hexagonal structure, in meV per formula unit", "methods_and_checks": ["DFT, from structures that the learned potential PET-MAD proposed. Each semilocal functional has its own relaxations, and any other method is a single point on those of r²SCAN+rVV10. A film is a bulk cell, strained from its own composition's stress-free wurtzite phase. A barrier is its top over the starting state, so it leaves out the larger climb from any lower structure on the way. Barriers have no measured values. The nearest checks against measurements follow, for r²SCAN+rVV10. The steepest slope of a uniform reversal's energy against its polarisation, in stress-free cells, against alloy films' coercive fields: 4.0 times as large on 9 values (mark 50%). This missed our marks. In clamped AlScN it's 6 times. Films switch by nuclei and moving walls. That slope's relative changes, against those of coercive fields: the changes are 39% off; 12 of 14 go the right way. This met our marks."], "members": [{"member": "AlN", "r²SCAN+rVV10": 519.0, "r²SCAN": 522.8, "PBEsol": 478.8, "LDA": 490.9, "HSE06": 514.1, "RPA@r²SCAN": 517.4}, {"member": "GaN", "r²SCAN+rVV10": 642.7, "r²SCAN": 628.0, "PBEsol": 612.7, "LDA": 645.7, "HSE06": 636.0, "RPA@r²SCAN": 656.4}, {"member": "ZnO", "r²SCAN+rVV10": 313.3, "r²SCAN": 306.3, "PBEsol": 302.7, "LDA": 331.6, "HSE06": 344.3, "RPA@r²SCAN": 342.1}], "agreement": {"margin": 2.0, "all methods": {"on_each_member's_sign": {"agree": 3, "disagree": 0}, "on_each_pair's_order": {"agree": 3, "disagree": 0}}, "r²SCAN against r²SCAN+rVV10": {"on_each_member's_sign": {"agree": 3, "disagree": 0}, "on_each_pair's_order": {"agree": 3, "disagree": 0}, "mean_difference": -5.97, "mean_absolute_difference_as_percent_of_the_mean_size": 1.7, "mean_absolute_difference_in_changes_between_members_as_percent_of_their_mean_size": 5.6}, "PBEsol against r²SCAN+rVV10": {"on_each_member's_sign": {"agree": 3, "disagree": 0}, "on_each_pair's_order": {"agree": 3, "disagree": 0}, "mean_difference": -26.9, "mean_absolute_difference_as_percent_of_the_mean_size": 5.5, "mean_absolute_difference_in_changes_between_members_as_percent_of_their_mean_size": 9.0}, "LDA against r²SCAN+rVV10": {"on_each_member's_sign": {"agree": 3, "disagree": 0}, "on_each_pair's_order": {"agree": 3, "disagree": 0}, "mean_difference": -2.27, "mean_absolute_difference_as_percent_of_the_mean_size": 3.3, "mean_absolute_difference_in_changes_between_members_as_percent_of_their_mean_size": 14.1}, "HSE06 against r²SCAN+rVV10": {"on_each_member's_sign": {"agree": 3, "disagree": 0}, "on_each_pair's_order": {"agree": 3, "disagree": 0}, "mean_difference": 6.47, "mean_absolute_difference_as_percent_of_the_mean_size": 2.9, "mean_absolute_difference_in_changes_between_members_as_percent_of_their_mean_size": 11.4}, "RPA@r²SCAN against r²SCAN+rVV10": {"on_each_member's_sign": {"agree": 3, "disagree": 0}, "on_each_pair's_order": {"agree": 3, "disagree": 0}, "mean_difference": 13.6, "mean_absolute_difference_as_percent_of_the_mean_size": 3.0, "mean_absolute_difference_in_changes_between_members_as_percent_of_their_mean_size": 9.2}}}, {"quantity": "the barrier on the lowest free path found, in meV per formula unit", "methods_and_checks": ["DFT, from structures that the learned potential PET-MAD proposed. Each semilocal functional has its own relaxations, and any other method is a single point on those of r²SCAN+rVV10. A film is a bulk cell, strained from its own composition's stress-free wurtzite phase. A barrier is its top over the starting state, so it leaves out the larger climb from any lower structure on the way. On a free path the rows of atoms needn't reverse in step, so its barrier depends on the cell's size. The main method is r²SCAN+rVV10. The other methods have only the saddle that is highest in the main one. Barriers have no measured values. The nearest checks against measurements follow, for r²SCAN+rVV10. The steepest slope of a uniform reversal's energy against its polarisation, in stress-free cells, against alloy films' coercive fields: 4.0 times as large on 9 values (mark 50%). This missed our marks. In clamped AlScN it's 6 times. Films switch by nuclei and moving walls. That slope's relative changes, against those of coercive fields: the changes are 39% off; 12 of 14 go the right way. This met our marks."], "members": [{"member": "AlN", "r²SCAN+rVV10": 101.4, "r²SCAN": 97.4, "PBEsol": 99.2, "LDA": 103.2, "HSE06": 98.3}, {"member": "GaN", "r²SCAN+rVV10": 134.7, "r²SCAN": 127.6, "PBEsol": 126.5, "LDA": 135.4, "HSE06": 125.4}, {"member": "ZnO", "r²SCAN+rVV10": 75.1, "r²SCAN": 68.5, "PBEsol": 65.9, "LDA": 74.6, "HSE06": 64.0}], "agreement": {"margin": 2.0, "all methods": {"on_each_member's_sign": {"agree": 3, "disagree": 0}, "on_each_pair's_order": {"agree": 3, "disagree": 0}}, "r²SCAN against r²SCAN+rVV10": {"on_each_member's_sign": {"agree": 3, "disagree": 0}, "on_each_pair's_order": {"agree": 3, "disagree": 0}, "mean_difference": -5.9, "mean_absolute_difference_as_percent_of_the_mean_size": 5.7, "mean_absolute_difference_in_changes_between_members_as_percent_of_their_mean_size": 5.2}, "PBEsol against r²SCAN+rVV10": {"on_each_member's_sign": {"agree": 3, "disagree": 0}, "on_each_pair's_order": {"agree": 3, "disagree": 0}, "mean_difference": -6.53, "mean_absolute_difference_as_percent_of_the_mean_size": 6.3, "mean_absolute_difference_in_changes_between_members_as_percent_of_their_mean_size": 11.7}, "LDA against r²SCAN+rVV10": {"on_each_member's_sign": {"agree": 3, "disagree": 0}, "on_each_pair's_order": {"agree": 3, "disagree": 0}, "mean_difference": 0.667, "mean_absolute_difference_as_percent_of_the_mean_size": 1.0, "mean_absolute_difference_in_changes_between_members_as_percent_of_their_mean_size": 3.9}, "HSE06 against r²SCAN+rVV10": {"on_each_member's_sign": {"agree": 3, "disagree": 0}, "on_each_pair's_order": {"agree": 3, "disagree": 0}, "mean_difference": -7.83, "mean_absolute_difference_as_percent_of_the_mean_size": 7.6, "mean_absolute_difference_in_changes_between_members_as_percent_of_their_mean_size": 13.4}}}, {"quantity": "the polarisation that reverses by the layered hexagonal structure, in μC/cm²", "methods_and_checks": ["DFT, from structures that the learned potential PET-MAD proposed. Each semilocal functional has its own relaxations, and any other method is a single point on those of r²SCAN+rVV10. A film is a bulk cell, strained from its own composition's stress-free wurtzite phase. The nearest checks against measurements follow, for r²SCAN+rVV10. The polarisation, against the remanent one of AlScN, AlBN, AlYN, AlGdN, GaScN and ZnMgO films: 7% off on 15 values (mark 10%); the changes are 37% off; 6 of 6 go the right way. This met our marks."], "members": [{"member": "AlN", "r²SCAN+rVV10": 139.8, "r²SCAN": 139.5, "PBEsol": 138.8, "LDA": 141.1}, {"member": "GaN", "r²SCAN+rVV10": 138.2, "r²SCAN": 137.6, "PBEsol": 137.6, "LDA": 140.8}, {"member": "ZnO", "r²SCAN+rVV10": 90.0, "r²SCAN": 89.2, "PBEsol": 89.9, "LDA": 92.6}], "agreement": {"margin": 0.3, "all methods": {"on_each_member's_sign": {"agree": 3, "disagree": 0}, "on_each_pair's_order": {"agree": 2, "disagree": 0, "too_close_to_tell": 1}}, "r²SCAN against r²SCAN+rVV10": {"on_each_member's_sign": {"agree": 3, "disagree": 0}, "on_each_pair's_order": {"agree": 3, "disagree": 0}, "mean_difference": -0.567, "mean_absolute_difference_as_percent_of_the_mean_size": 0.5, "mean_absolute_difference_in_changes_between_members_as_percent_of_their_mean_size": 1.0}, "PBEsol against r²SCAN+rVV10": {"on_each_member's_sign": {"agree": 3, "disagree": 0}, "on_each_pair's_order": {"agree": 3, "disagree": 0}, "mean_difference": -0.567, "mean_absolute_difference_as_percent_of_the_mean_size": 0.5, "mean_absolute_difference_in_changes_between_members_as_percent_of_their_mean_size": 1.8}, "LDA against r²SCAN+rVV10": {"on_each_member's_sign": {"agree": 3, "disagree": 0}, "on_each_pair's_order": {"agree": 2, "disagree": 0, "too_close_to_tell": 1}, "mean_difference": 2.17, "mean_absolute_difference_as_percent_of_the_mean_size": 1.8, "mean_absolute_difference_in_changes_between_members_as_percent_of_their_mean_size": 2.6}}}]}